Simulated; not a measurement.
{"formula": "Y8Ge5Sb", "space_group": "I-4", "property": "plasma frequency and Fermi velocity", "method": {"name": "r²SCAN", "program": "The DFT code and BoltzTraP2 26.3.1", "known_error": "In our tests on 28 metals, its plasma frequencies missed the measured ones by 13% in the median and were mostly too high, most of all in the magnets Fe and FeSn, at 1.7 and 2.6 times the measured."}, "notes": ["BoltzTraP2 interpolated the bands from 242 irreducible k-points. The sums over the Fermi surface are at 300 K, without spin–orbit coupling. The plasma frequency is Drude's, unscreened. All electrons are taken to have one mean free path λ, which isn't calculated. Correlations that make electrons heavier are left out.", "These are the figures of the magnetic order that is given, and can change much with that order."], "caution": "The crystal's structure or ground state is in some doubt; see the notes after the results.", "values": {"plasma_frequency_eV": 1.4, "rms_fermi_velocity_1e5_m_per_s": 1.79, "resistivity_times_mean_free_path_1e-16_ohm_m2": 49.6, "lowest_plasma_frequency_eV": 1.27, "highest_plasma_frequency_eV": 1.64, "resistivity_times_mean_free_path_along_best_axis_1e-16_ohm_m2": 37.9, "resistivity_times_mean_free_path_along_worst_axis_1e-16_ohm_m2": 58.7, "spin_polarisation_of_current_percent": 63}, "structure": {"cell": {"a": 8.946, "c": 8.841}, "sites": [["Y", "8g", 0.0645, 0.3123, 0.9366], ["Y", "8g", 0.0685, 0.1733, 0.3133], ["Ge", "2a", 0, 0, 0], ["Ge", "8g", 0.129, 0.2502, 0.6244], ["Sb", "2c", 0, 0.5, 0.25]], "relaxed_in": "r²SCAN", "starting_structure": "a calculated one from the Alexandria database"}, "ground_state": {"method": "r²SCAN", "program": "dft", "energy_above_hull_meV_per_atom": 19, "magnetic_order": "ferromagnetic", "kind_of_order_is_decided_in_this_method": false}, "notes_on_the_results": {"notes": ["The plasma frequency is 1.27 eV in the ab plane and 1.64 along c, with a root mean square of 1.40.", "The resistivity times λ is 58.7 × 10⁻¹⁶ Ω m² in the ab plane and 37.9 along c, with a harmonic mean of 49.6.", "The mean plasma frequency is 1.27 eV for the majority spin and 0.60 eV for the minority spin, which add in squares. In these sums the two spins have 0.41 and 0.18 states per eV and atom, with root-mean-square velocities of 1.94 and 1.39 × 10⁵ m/s. With one relaxation time, the current's spin polarisation is 63%, in favour of the majority spin.", "The remaining notes are on the crystal's structure and ground state.", "The magnetic order is undecided, since no order with opposed spins was tried. DFT often gives a metal weak moments that the real one lacks, so this one's may not be real."]}, "run_times": {"this_property": ["r²SCAN single point with band energies, 5 runs (14 atoms, 256 k-points, spin-polarised): from 37 s (bands at 36 k-points) to 1.8 min (bands at 320 k-points) on 16 vCPUs (AMD EPYC), summing to 6.5 min.", "BoltzTraP2, band interpolation and Boltzmann transport, 3 runs (14 atoms, 18 bands): from 4 s (36 irreducible k-points) to 5 s (242 irreducible k-points) on 4 vCPUs (AMD EPYC), summing to 14 s.", "Together these used 1.8 vCPU-hours."]}}